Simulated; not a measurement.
{"formula": "MnTa3(PO4)6", "space_group": "P1", "property": "relaxed structure and formation energy", "method": {"name": "r²SCAN+U (U = 1.7 eV on Mn)", "program": "dft", "known_error": "On oxides and halides with a U in our tests, it missed measured formation enthalpies by 0.03 eV per atom and volumes by 1% on average. Its competing phases and elements may have used one too. Put on one zero, their energies agreed within 0.13 meV per atom in nine of ten, but about one magnetic run in fifty ended in another state."}, "notes": ["A learned potential took the relaxation's first steps, and DFT finished it. No distortion of lower symmetry was looked for, except any that an order of spins or orbitals brings, so the crystal may be unstable against one.", "The values with spin–orbit coupling rest on a further run, with no atom moved and the spins started along c. All the others leave it out.", "The hull is built from a list of measured and predicted phases of these elements, in the same method. Most of those were relaxed by a learned potential and then loosely by DFT, which in a few left the potential's cell as it was.", "The energies of the metals with a U, and of O₂, F₂ and Cl₂, each have a shift that is fitted to measured formation enthalpies.", "A label such as Ta1 counts that element's sites, in the structure's order.", "The formation energy is relative to Mn's fitted energy, bcc Ta, black P (measured enthalpies usually start from red P or else from white P, which lies higher) and O₂'s fitted energy.", "In our tests on oxides, the gap in r²SCAN with a U missed measured ones by 0.5 eV on average, and was about as often too wide as too narrow.", "r²SCAN+U can choose the wrong magnetic order, or give one to a crystal that really has none.", "With a U, an order of the d orbitals can distort a crystal far more than it really does."], "caution": "Some of these results are doubtful; see the notes after them.", "structure": {"cell": {"a": 8.564, "b": 8.609, "c": 8.881, "alpha": 90.75, "beta": 118.04, "gamma": 119.62}, "sites": [["Mn", "1a", 0, 0, 0], ["Ta", "1a", 0.4223, 0.7106, 0.1376], ["Ta", "1a", 0.4279, 0.2131, 0.6456], ["Ta", "1a", 0.994, 0.4969, 0.4938], ["P", "1a", 0.2038, 0.8223, 0.3146], ["P", "1a", 0.2055, 0.8906, 0.823], ["P", "1a", 0.4881, 0.3808, 0.311], ["P", "1a", 0.4964, 0.6107, 0.8161], ["P", "1a", 0.9292, 0.3204, 0.8211], ["P", "1a", 0.93, 0.1045, 0.308], ["O", "1a", 0.0434, 0.8916, 0.8474], ["O", "1a", 0.0459, 0.8399, 0.1591], ["O", "1a", 0.082, 0.6379, 0.3487], ["O", "1a", 0.0854, 0.7288, 0.6521], ["O", "1a", 0.1132, 0.505, 0.9817], ["O", "1a", 0.1255, 0.1358, 0.4805], ["O", "1a", 0.2848, 0.5585, 0.6462], ["O", "1a", 0.3195, 0.2066, 0.1519], ["O", "1a", 0.3431, 0.074, 0.7952], ["O", "1a", 0.3449, 0.9855, 0.4909], ["O", "1a", 0.3618, 0.8647, 0.9824], ["O", "1a", 0.3634, 0.8122, 0.2854], ["O", "1a", 0.4683, 0.5495, 0.2817], ["O", "1a", 0.4676, 0.6095, 0.9753], ["O", "1a", 0.4936, 0.3529, 0.4842], ["O", "1a", 0.5118, 0.442, 0.7907], ["O", "1a", 0.6803, 0.7925, 0.8424], ["O", "1a", 0.7101, 0.4461, 0.3486], ["O", "1a", 0.7178, 0.2771, 0.7951], ["O", "1a", 0.7289, 0.9186, 0.2735], ["O", "1a", 0.9054, 0.2644, 0.3435], ["O", "1a", 0.919, 0.3635, 0.6497], ["O", "1a", 0.9517, 0.1085, 0.1485], ["O", "1a", 0.9535, 0.1617, 0.8423]], "relaxed_in": "r²SCAN+U (U = 1.7 eV on Mn)", "before_relaxation": {"source": "a guess, made by putting other elements into another crystal's structure, and relaxing or resizing it with learned potentials", "space_group": "R3", "cell": {"a": 8.648, "c": 22.309}, "sites": [["Mn", "3a", 0, 0, 0], ["Ta", "3a", 0, 0, 0.2139], ["Ta", "3a", 0, 0, 0.4984], ["Ta", "3a", 0, 0, 0.7121], ["P", "9b", 0.0021, 0.2802, 0.1037], ["P", "9b", 0.0036, 0.7165, 0.6065], ["O", "9b", 0.0175, 0.826, 0.5504], ["O", "9b", 0.0229, 0.827, 0.2628], ["O", "9b", 0.0427, 0.207, 0.7603], ["O", "9b", 0.0532, 0.2109, 0.0507], ["O", "9b", 0.1526, 0.472, 0.1167], ["O", "9b", 0.1651, 0.4691, 0.8272], ["O", "9b", 0.1711, 0.7122, 0.6153], ["O", "9b", 0.1762, 0.7126, 0.3264]]}}, "values": {"formation_energy_eV_per_atom": -2.72, "energy_above_hull_meV_per_atom": 0, "band_gap_eV": 1.4, "gap_is_direct": false, "least_direct_gap_eV": 1.45, "density_g_per_cm3": 4.07, "volume_Å3_per_atom": 14.0, "magnetic_order": "ferromagnetic", "kind_of_order_is_decided_in_this_method": false, "net_moment_μB_per_formula_unit": 4.0, "formation_energy_with_spin_orbit_eV_per_atom": -2.718, "band_gap_with_spin_orbit_eV": 1.4, "dimensions_of_bonding": 3, "is_polar": true, "nearest_neighbours_Å": {"P–O": 1.48, "Mn–O": 1.91, "Ta–O": 1.93}, "neighbours": {"Mn": "6 O (2 at 1.91, 3 at 2.03 and 1 at 2.04 Å) [MnO₆ octahedron]", "Ta1, Ta2 and Ta3": "6 O at 1.93 to 2.00 Å [TaO₆ octahedron, angles 87 to 94°]", "P1, P2, P3, P4, P5 and P6": "4 O at 1.48 to 1.55 Å", "O1, O2, O8, O17, O23 and O24": "1 P at 1.48 to 1.51 Å and 1 Mn at 1.91 to 2.04 Å (P–O–Mn 144 to 148°)", "O3, O4, O5, O6, O7, O9, O10, O11, O12, O13, O14, O15, O16, O18, O19, O20, O21 and O22": "1 P at 1.53 to 1.55 Å and 1 Ta at 1.93 to 2.00 Å (P–O–Ta 149 to 161°)"}, "lowest_mixture_of_other_formulas": [{"formula": "TaO(PO4)", "space_group": "Pnma", "share_of_atoms": 0.618, "formation_energy_eV_per_atom": -2.917, "structure_is_from": "the Materials Project"}, {"formula": "MnP3O9", "space_group": "Pccn", "share_of_atoms": 0.382, "formation_energy_eV_per_atom": -2.347, "structure_is_from": "the Materials Project"}], "energy_above_that_mixture_meV_per_atom": -20}, "notes_on_the_results": {"notes": ["The crystal's relaxation began in space group R3 with 34 atoms in the primitive cell, and didn't keep that symmetry.", "Through its 6 O, Mn shares corners with 6 P. Through its 6 O, each Ta shares corners with 6 P. Through its 4 O, each P shares corners with 1 Mn and 3 Ta.", "No other structure of this formula was found to lie lower.", "The magnetic order is undecided, since the lowest states are too close to rank with confidence. The spins lie 8.6 Å or more apart and hardly couple, so they would be paramagnetic at all but the lowest temperatures.", "The gap depends on the order: in r²SCAN+U and on the same k-points, another state, with opposed spins and no net moment, has a gap that is 0.08 eV wider.", "Occupations of the d shells' natural orbitals, out of 1 for each spin, with U = 1.7 eV on Mn: Mn, majority 0.99 × 4, 0.36 and minority 0.21, 0.14, 0.07 × 2, 0.05.", "The electrons with a U may settle in several states, and this is the lowest that a search found in this cell. The orbitals with a U have less symmetry than the starting structure, and the atoms were free to follow.", "The band gap is indirect, from the zone-boundary point k = (0, 0, 0.5) to Γ. Both edges of the gap belong to the majority spin. The least direct gap within one spin lies at a point near k = (0.27, −0.2, 0.2). Here k is in the reciprocal axes of the conventional cell."]}, "run_times": {"relaxation_and_ground_state": ["The learned potential PET-OMat, first guess at the structure, which DFT may not use (34 atoms): 12 s on 4 vCPUs (Intel Xeon).", "r²SCAN+U single point (34 atoms, 25 k-points, spin-polarised): 24 s on 16 vCPUs (AMD EPYC).", "r²SCAN+U search for the lowest filling of the orbitals, 3 runs (34 atoms, spin-polarised, light settings): from 39 s (8 k-points) to 7.8 min (9 k-points) on 4 vCPUs (AMD EPYC), summing to 9.7 min.", "r²SCAN+U single point, 21 runs (spin-polarised): from 19 s (34 atoms, 3×3×3 k-mesh, light settings) to 5.2 min (68 atoms, 60 k-points) on 16 vCPUs, summing to 16 min.", "r²SCAN+U relaxation, 5 runs (34 atoms, spin-polarised): from 90 s (50 k-points, 7 steps) to 2.5 min (108 k-points, 2 steps) on 16 vCPUs (AMD EPYC), summing to 10 min.", "r²SCAN+U single point with band energies, 4 runs (34 atoms, spin-polarised): from 34 s (3×3×3 k-mesh, bands at 15 k-points) to 2.9 min (120 k-points, bands at 120 k-points) on 16 vCPUs (AMD EPYC), summing to 6.9 min.", "r²SCAN+U+SOC single point with band energies (34 atoms, 3×3×3 k-mesh, bands at 15 k-points): 11 min on 16 vCPUs (AMD EPYC).", "Together these used 12 vCPU-hours."]}}